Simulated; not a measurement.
{"formula": "AlVWO6", "space_group": "P-31c", "property": "relaxed structure and formation energy", "method": {"name": "r²SCAN+U (U = 1 eV on V and 3 eV on W)", "program": "dft", "known_error": "On oxides and halides with a U in our tests, it missed measured formation enthalpies by 0.03 eV per atom and volumes by 1% on average. Its competing phases and elements may have used any of our builds. Put on one zero, their energies agreed within 0.13 meV per atom in nine of ten, but about one magnetic run in fifty ended in another state."}, "notes": ["A learned potential took the relaxation's first steps, and DFT finished it. No distortion of lower symmetry was looked for, except any that an order of spins or orbitals brings, so the crystal may be unstable against one.", "The values with spin–orbit coupling rest on a further run, with no atom moved and the spins started along c. All the others leave it out.", "The hull is built from a list of measured and predicted phases of these elements, in the same method. Most of those were relaxed by a learned potential and then loosely by DFT, which in a few left the potential's cell as it was.", "The energies of the metals with a U, and of O₂, F₂ and Cl₂, each have a shift that is fitted to measured formation enthalpies.", "The formation energy is relative to fcc Al, V's fitted energy, W's fitted energy and O₂'s fitted energy.", "Our list of phases has no other structure of this formula, so none was compared.", "The formation energy isn't corrected for spin–orbit coupling.", "In our tests on oxides, the gap in r²SCAN with a U missed measured ones by 0.5 eV on average, and was about as often too wide as too narrow.", "r²SCAN+U can choose the wrong magnetic order, or give one to a crystal that really has none."], "caution": "Some of these results are doubtful; see the notes after them.", "values": {"formation_energy_eV_per_atom": -2.559, "energy_above_hull_meV_per_atom": 84, "band_gap_eV": 1.36, "gap_is_direct": false, "least_direct_gap_eV": 1.4, "density_g_per_cm3": 6.5, "volume_Å3_per_atom": 10.15, "magnetic_order": "antiferromagnetic", "kind_of_order_is_decided_in_this_method": true, "net_moment_μB_per_formula_unit": 0.0, "band_gap_with_spin_orbit_eV": 1.35, "dimensions_of_bonding": 3, "is_polar": false, "nearest_neighbours_Å": {"Al–O": 1.9, "W–O": 1.92, "V–O": 2.05}, "neighbours": {"Al": "6 O at 1.90 Å [AlO₆ octahedron, angles 85 to 93°]", "V": "6 O at 2.05 Å [VO₆ octahedron]", "W": "6 O at 1.92 Å [WO₆ octahedron, angles 84 to 94°]", "O": "1 Al at 1.90 Å, 1 W at 1.92 Å and 1 V at 2.05 Å"}, "shortest_distances_of_other_pairs_Å": {"Al–W": 2.83, "Al–V": 3.58, "V–W": 3.58}, "lowest_mixture_of_other_formulas": [{"formula": "V2WO6", "space_group": "P4_2/mnm", "share_of_atoms": 0.5, "formation_energy_eV_per_atom": -2.421, "structure_is_from": "the Materials Project"}, {"formula": "Al2O3", "space_group": "R-3c", "share_of_atoms": 0.278, "formation_energy_eV_per_atom": -3.397, "structure_is_from": "the Materials Project"}, {"formula": "WO3", "space_group": "Pbcn", "share_of_atoms": 0.222, "formation_energy_eV_per_atom": -2.2, "structure_is_from": "the Materials Project"}], "energy_above_that_mixture_meV_per_atom": 84}, "structure": {"cell": {"a": 4.907, "c": 8.76}, "sites": [["Al", "2c", "1/3", "2/3", 0.25], ["V", "2b", 0, 0, 0], ["W", "2d", "2/3", "1/3", 0.25], ["O", "12i", 0.0028, 0.3464, 0.1327]], "relaxed_in": "r²SCAN+U (U = 1 eV on V and 3 eV on W)", "before_relaxation": {"source": "a calculated one from the Alexandria database", "space_group": "P-31c", "cell": {"a": 4.98, "c": 8.931}, "sites": [["Al", "2c", "1/3", "2/3", 0.25], ["V", "2b", 0, 0, 0], ["W", "2d", "2/3", "1/3", 0.25], ["O", "12i", 0.0046, 0.3478, 0.1332]]}}, "notes_on_the_results": {"notes": ["Through its 6 O, Al shares edges with 3 W, and corners with 6 V. Through its 6 O, V shares corners with 6 Al and 6 W. Through its 6 O, W shares edges with 3 Al, and corners with 6 V.", "Occupations of the d shells' natural orbitals, out of 1 for each spin, with U = 1 eV on V and 3 eV on W: V, majority 0.98 × 2, 0.22 × 2, 0.13 and minority 0.19 × 2, 0.09, 0.06 × 2; W, 0.40 × 2, 0.33, 0.32 × 2 in both spins.", "The electrons with a U may settle in several states, and this is the lowest that a search found in this cell.", "The band gap is indirect, from L to Γ. The least direct gap lies at M."]}, "run_times": {"relaxation_and_ground_state": ["The learned potential PET-OMat, first guess at the structure, which DFT may not use (18 atoms): 9 s on 4 vCPUs (AMD EPYC).", "r²SCAN+U single point, 6 runs (18 atoms, spin-polarised): from 10 s (48 k-points, light settings) to 20 s (144 k-points, light settings) on 4 vCPUs (AMD EPYC), summing to 89 s.", "r²SCAN+U single point, 9 runs (spin-polarised): from 8 s (18 atoms, 144 k-points, light settings) to 72 s (72 atoms, 48 k-points, light settings) on 16 vCPUs (AMD EPYC), summing to 3.3 min.", "r²SCAN+U search for the lowest filling of the orbitals, 2 runs (18 atoms, 18 k-points, spin-polarised, light settings): 12 to 74 s each on 4 vCPUs (AMD EPYC).", "r²SCAN+U relaxation (18 atoms, 144 k-points, spin-polarised, 6 steps): 14 s on 16 vCPUs (AMD EPYC).", "r²SCAN+U single point (18 atoms, 144 k-points, light settings): 12 s on 4 vCPUs (AMD EPYC).", "r²SCAN+U single point with band energies, 3 runs (18 atoms, 320 k-points, spin-polarised): from 15 s (bands at 42 k-points) to 19 s (bands at 101 k-points) on 16 vCPUs (AMD EPYC), summing to 51 s.", "r²SCAN+U single point with band energies (18 atoms, 48 k-points, bands at 11 k-points, spin-polarised): 13 s on 4 vCPUs (AMD EPYC).", "r²SCAN+U+SOC single point with band energies (18 atoms, 48 k-points, bands at 11 k-points): 13 s on 16 vCPUs (AMD EPYC).", "Together these used 88 vCPU-minutes."]}}